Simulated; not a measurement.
{"what": "The least recoil energy that knocks H off a surface, as in sputtering and in the ion step of plasma atomic layer etching", "surface": "Si(110), with one H on each top Si atom, then modified (added HF: 6 in the cell, or 4.8 per nm²)", "kick": "It's given to the H atom, along the outward normal.", "series": "Other records change the material, its ending, the modifier, its coverage, the kicked atoms or the angle.", "method": "Born–Oppenheimer molecular dynamics in plane-wave PAW DFT, with r²SCAN in VASP, a cutoff of 400 eV and no dipole correction. It has a shifted 2×2 mesh, Gaussian smearing of 0.08 eV, whose free energy it follows, and the PAW files F, H and Si.", "search": "The kicked atoms are given one common velocity, and the rest start still, at 0 K. Velocity Verlet moves them on VASP's forces, with no thermostat and a time step that keeps each move under about 0.1 Å. As bonds stretch, the electrons are solved again from spin-polarised starts, and a lower state is taken. A trial near the threshold then goes back to about where that state became the lower. The energy that it still gains is added to the outward motion of the kicked atoms and their ligands. A trial ends once the leading atom has turned back, or has come clear, with whatever it carries, by 2.5 Å more than the covalent radii's sum and at least 4 Å, or by 0.8 Å less once it's over the whole slab and pulled by under 0.2 eV/Å. One that does neither in 1.6 ps or 700 steps, or that nears the slab's next image, counts as not leaving. One that is clear counts as leaving if it has energy to spare. That is its kinetic energy along the normal, less the binding that remains and the numerical drift of the total energy, of which a hot molecule, or one with atoms that weren't kicked, is charged only its rise's share. The binding comes from the slab and the fragment calculated apart, each neutral and as it stands. Kicks are tried until one that takes it off and one that doesn't lie within 6%. That assumes that a stronger kick never does less, which can fail where the atom runs into others or can take them with it. Where that seemed likely, a weaker kick was tried too.", "limits": "This is one site and one direction, and counts only the first flight. What leaves is taken to be neutral, and the electrons stay in their lowest state that was found. Their total spin is free to change, which a real flight may be too quick for, and would then cost more. There are no vibrations, which would spread the threshold, and no spin–orbit coupling, which would lower it for a heavy open-shell atom. It isn't the ion energy at which sputtering begins, since an ion passes on only part of its energy, and that has to be turned outwards.", "check_against_measurements": "Three thresholds in r²SCAN were checked against electron-beam damage. A threshold's largest part is the energy to free an atom, which was checked by 24 elements' cohesive energies, without zero-point or spin–orbit terms. In r²SCAN those are a mean of 0.36 eV (6%) off, and the differences between elements 0.51 eV (25%), of which 94% have the right sign. The three thresholds meet the marks that were set beforehand, but those differences miss theirs, of 20%, so a comparison between elemental solids is rough. Its bonds to other elements weren't checked.", "slab": "F₆H₃₀Si₆₀, over 125 Å². The slab was cut from the bulk crystal, with 5 atomic layers and an H-capped back. The lowest layer and its H are held. The modified layer is the lowest, in r²SCAN+rVV10 in our DFT code, of those that learned potentials proposed after 13,684 trial structures. A plasma leaves a layer that is less ordered, and often thicker. Its lattice is r²SCAN+rVV10's, from our DFT code. Its free atoms were relaxed in r²SCAN in VASP, to a largest force of 0.04 eV/Å.", "threshold_in_r²SCAN": {"eV": 4.22, "between_eV": [4.112, 4.338], "found": "as the middle of those two kicks, to within 2.7%", "the_H_leaves_just_above_it_as": "H", "ratio_to_the_frozen_removal_energy": 1.11}, "the_kicked_atoms": {"about": "In r²SCAN, before the kick. Bonds are judged by distance, up to 1.25 times the covalent radii's sum, but none is counted between a compound's cations, and only one for an H on a non-metal. Bader's charges scatter by about 0.1 e between like atoms, and divide a bond between the host's own atoms unreliably.", "kicked_mass_Da": 1.0, "depth_of_the_H_under_the_highest_atom_Å": 0.05, "bonds_to_the_rest_Å": {"H–Si": [1.48]}, "Bader_charges_e": {"the_kicked_H": -0.61, "mean_of_the_atoms_that_hold_it": {"Si": 1.91}}, "the_slab's_gap_on_these_k_points_eV": 2.22}, "frozen_removal_energy": {"about": "The energy to take the kicked atoms far away with every atom frozen, theirs and the slab's, as single points on the r²SCAN structure. The slab and the free atoms are each neutral, and each the lowest that a few starting spins led to. The other methods start from r²SCAN's electronic states, and only rVV10 has long-range dispersion. Nothing relaxes, so it's more than a desorption energy.", "eV": {"r²SCAN": 3.82, "r²SCAN+rVV10": 3.83, "PBEsol": 3.85, "RPBE": 3.69, "HSE06": 3.81}, "the_methods": "agree that it costs energy", "spread_eV": 0.16, "spread_%_of_r²SCAN's": 4.1, "moments_in_r²SCAN_μB": {"free H": 1, "the slab that is left": 1.0}}, "trials_in_r²SCAN": [{"kick_eV": 4.112, "outcome": "the H turned back", "after_fs": 93, "steps_calculated": 81, "highest_rise_Å": 2.56, "gained_by_changes_of_spin_state_eV": 0.03, "drift_of_the_total_energy_%_of_the_kick": -0.3}, {"kick_eV": 4.338, "outcome": "H leaves", "after_fs": 20, "steps_calculated": 34, "highest_rise_Å": 2.66, "kinetic_energy_along_the_normal_eV": 0.22, "binding_that_remains_eV": 0.08, "spare_eV": 0.15, "gained_by_changes_of_spin_state_eV": 0.03, "drift_of_the_total_energy_%_of_the_kick": -0.1}, {"kick_eV": 5.649, "outcome": "H leaves", "after_fs": 12, "steps_calculated": 31, "highest_rise_Å": 2.7, "kinetic_energy_along_the_normal_eV": 1.65, "binding_that_remains_eV": 0.07, "spare_eV": 1.58, "gained_by_changes_of_spin_state_eV": 0.02, "drift_of_the_total_energy_%_of_the_kick": -0.1}], "the_slowest_flight_that_left": {"about": "In r²SCAN, after the kick of 4.338 eV. The rise, the kinetic energy and the pull are along the normal, for the centre of mass of the kicked atoms with any ligands that hung on them, less any that have broken away. Their moment is that within the PAW spheres, which hold only part of it.", "columns": ["fs", "rise_Å", "kinetic_energy_eV", "the_cell's_potential_energy_eV", "pull_back_eV_per_Å", "moment_μB"], "rows": [[1.93, 0.54, 3.51, 0.81, 2.58, 0.0], [4.21, 1.06, 2.05, 2.15, 2.77, 0.0], [7.24, 1.55, 0.95, 3.1, 1.42, 0.27], [11.22, 2.0, 0.49, 3.52, 0.7, 0.33], [17.9, 2.54, 0.25, 3.77, 0.24, 0.37]], "hardest_pull_eV_per_Å": 2.85, "at_a_rise_of_Å": 0.89, "as_H_comes_clear": {"angle_from_the_normal_deg": 46, "kinetic_energy_of_its_sideways_motion_eV": 0.24, "kinetic_energy_of_the_slab_eV": 0.08, "largest_move_of_an_atom_of_the_slab_Å": 0.2}}, "least_energy_of_a_particle_that_could_give_the_kick": {"about": "By the kinematics of one elastic head-on collision, from the r²SCAN threshold. They hold only for one direct hit from behind the atom, as by an electron that has crossed a thin foil, and aren't thresholds for a plasma's ions.", "an_ion_eV": {"He": 6.57, "Ne": 23.3, "Ar": 44.0, "Kr": 89.9, "Xe": 140.0}, "an_electron_keV": 1.94}, "tests_of_the_method": {"The frozen removal energy in r²SCAN on a Γ-centred 3×3 mesh": {"eV": 3.82, "difference_eV": 0.0, "difference_%": 0.0}}, "structure": {"about": "In Å, with atoms counted from 0.", "cell": [[11.531, 0.0, 0.0], [0.0, 10.872, 0.0], [0.0, 0.0, 26.0]], "symbols": ["Si", "Si", "Si", "Si", "Si", "Si", "Si", "Si", "Si", "Si", "Si", "Si", "H", "H", "H", "H", "H", "H", "H", "H", "H", "H", "H", "H", "Si", "Si", "Si", "Si", "Si", "Si", "Si", "Si", "Si", "Si", "Si", "Si", "Si", "Si", "Si", "Si", "Si", "Si", "Si", "Si", "F", "H", "H", "H", "H", "H", "H", "H", "F", "Si", "Si", "Si", "Si", "Si", "Si", "Si", "Si", "Si", "Si", "Si", "Si", "Si", "Si", "Si", "Si", "Si", "Si", "H", "H", "H", "H", "H", "Si", "Si", "Si", "Si", "H", "H", "F", "Si", "Si", "Si", "Si", "Si", "Si", "F", "H", "H", "F", "H", "H", "F"], "positions": [[9.609, 4.077, 3.214], [9.609, 9.513, 3.214], [1.922, 4.077, 3.214], [1.922, 9.513, 3.214], [5.766, 4.077, 3.214], [5.766, 9.513, 3.214], [7.687, 0.0, 3.214], [7.687, 5.436, 3.214], [0.0, 0.0, 3.214], [0.0, 5.436, 3.214], [3.844, 0.0, 3.214], [3.844, 5.436, 3.214], [9.609, 3.203, 2.0], [9.609, 8.639, 2.0], [1.922, 3.203, 2.0], [1.922, 8.639, 2.0], [5.766, 3.203, 2.0], [5.766, 8.639, 2.0], [7.687, 0.874, 2.0], [7.687, 6.31, 2.0], [0.0, 0.874, 2.0], [0.0, 6.31, 2.0], [3.844, 0.874, 2.0], [3.844, 6.31, 2.0], [0.003, 6.804, 5.108], [3.848, 6.794, 5.126], [7.685, 6.791, 5.137], [9.603, 2.716, 5.12], [1.933, 2.716, 5.131], [5.767, 2.722, 5.13], [1.929, 9.51, 7.056], [5.763, 9.525, 7.046], [9.608, 9.512, 7.034], [0.01, 5.413, 6.988], [3.843, 5.45, 7.057], [7.686, 5.442, 7.073], [3.831, 1.387, 8.978], [7.669, 1.381, 8.996], [0.0, 1.322, 8.882], [9.628, 8.1, 8.907], [5.812, 4.136, 10.869], [7.626, 6.781, 13.04], [2.16, 3.847, 11.048], [7.636, 11.035, 11.006], [-0.804, 14.704, 12.599], [8.474, 11.422, 13.963], [8.91, 10.283, 11.062], [8.207, 8.135, 12.886], [-0.021, 0.411, 10.059], [9.759, 8.91, 10.141], [2.76, 2.792, 11.918], [5.721, 3.273, 12.08], [1.233, 15.295, 14.011], [0.003, 12.24, 5.108], [3.848, 12.229, 5.127], [7.685, 12.226, 5.137], [9.603, 8.151, 5.12], [1.933, 8.151, 5.131], [5.766, 8.158, 5.13], [1.929, 14.946, 7.056], [5.763, 14.961, 7.046], [9.608, 14.947, 7.034], [0.01, 10.849, 6.988], [3.843, 10.886, 7.057], [7.686, 10.877, 7.073], [7.67, 6.817, 8.996], [1.881, 13.593, 8.988], [5.766, 13.622, 8.971], [9.628, 13.536, 8.907], [7.626, 12.216, 13.039], [7.636, 16.471, 11.006], [6.26, 12.318, 13.606], [8.475, 16.858, 13.963], [8.909, 15.718, 11.062], [8.206, 13.571, 12.886], [9.759, 14.346, 10.141], [1.881, 8.157, 8.988], [5.766, 8.185, 8.971], [3.877, 10.875, 10.874], [0.575, 15.488, 12.579], [6.261, 6.884, 13.607], [3.884, 11.698, 12.115], [0.207, 17.035, 12.506], [3.831, 6.823, 8.978], [0.0, 6.758, 8.882], [5.812, 9.571, 10.869], [2.161, 9.283, 11.047], [3.876, 16.311, 10.874], [0.578, 20.924, 12.578], [-0.801, 20.14, 12.599], [-0.02, 5.847, 10.059], [3.883, 17.134, 12.115], [0.208, 22.471, 12.504], [2.76, 8.228, 11.918], [5.721, 8.708, 12.08], [1.236, 20.732, 14.01]], "held_atoms": [0, 1, 2, 3, 4, 5, 6, 7, 8, 9, 10, 11, 12, 13, 14, 15, 16, 17, 18, 19, 20, 21, 22, 23], "kicked_atoms": [45], "direction_of_the_kick": [0, 0, 1], "moves_of_over_0.2_Å_by_the_end_of_the_trial_at_4.338_eV": {"H 45": [-0.82, 0.8, 2.66], "H 74": [0.12, -0.06, 0.15]}}, "run_times": ["r²SCAN relaxation in VASP (96 atoms): 853 s on 32 vCPUs (AMD EPYC).", "single point in VASP (r²SCAN), 6 runs (95 to 96 atoms): 90 to 486 s each on 32 vCPUs (AMD EPYC, Intel Xeon).", "single points of a free atom or molecule in VASP, in several spin states (r²SCAN) (1 atoms): 19 s on 16 vCPUs (Intel Xeon).", "a leg of a r²SCAN trajectory in VASP, 4 runs (96 atoms): 2,607 to 4,619 s each on 32 vCPUs (AMD EPYC, Intel Xeon).", "single points in VASP (r²SCAN, r²SCAN+rVV10, PBEsol, RPBE), 2 runs (95 to 96 atoms): 168 to 321 s each on 32 vCPUs (AMD EPYC).", "single points of a free atom or molecule in VASP, in several spin states (r²SCAN, r²SCAN+rVV10, PBEsol, RPBE) (1 atoms): 44 s on 16 vCPUs (Intel Xeon).", "r²SCAN single point in VASP, with Bader's charges by critic2 (96 atoms): 101 s on 32 vCPUs (AMD EPYC).", "single points in VASP (r²SCAN, HSE06), 2 runs (95 to 96 atoms): 1,594 to 1,681 s each on 32 vCPUs (AMD EPYC).", "single points of a free atom or molecule in VASP, in several spin states (r²SCAN, HSE06) (1 atoms): 64 s on 16 vCPUs (AMD EPYC)."]}